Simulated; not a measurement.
{"formula": "BaGe2As2", "space_group": "P4_2mc", "property": "spin–orbit splittings at the band edges", "method": {"name": "r²SCAN with spin–orbit coupling", "program": "dft", "known_error": "In our tests on 11 semiconductors with no atom heavier than tellurium, r²SCAN's split-off energies were typically 5% under the measured ones (in Carrier and Wei, arXiv:cond-mat/0403409), while its gaps are usually too narrow, and its spin splittings have had only one test against measurement (Sakano et al., arXiv:1205.3005)."}, "notes": ["The bands, and so the gap, were made self-consistent with spin–orbit coupling, with no atom moved.", "Coordinates of k are in the reciprocal axes of the conventional cell."], "caution": "The crystal's structure or ground state is in some doubt; see the notes after the results.", "values": {"r²SCAN_gap_without_the_coupling_eV": 0.42, "r²SCAN_gap_with_the_coupling_eV": 0.42, "valence_top_at": "Γ", "conduction_bottom_at": "near k = (0.29, 0, 0)", "valence_spin_splitting_meV": 0, "valence_spin_splitting_coefficient_α_eV_Å": "under 0.05", "conduction_spin_splitting_meV": 13}, "structure": {"cell": {"a": 7.815, "c": 8.663}, "sites": [["Ba", "2a", 0, 0, 0], ["Ba", "2c", 0, 0.5, 0.023], ["Ge", "4e", 0.1633, 0.5, 0.6076], ["Ge", "4e", 0.3346, 0.5, 0.3673], ["As", "8f", 0.2307, 0.2457, 0.7555]], "relaxed_in": "r²SCAN+rVV10", "starting_structure": "a measured one from the Crystallography Open Database"}, "ground_state": {"method": "r²SCAN+rVV10", "program": "dft", "energy_above_hull_meV_per_atom": 0, "magnetic_order": "none"}, "notes_on_the_results": {"notes": ["Without the coupling, neither edge is a threefold level that lies clear of the other bands, so no split-off energy is given.", "Spins at the valence edge: the band's two branches lie within 1 meV of each other. Near Γ they have no splitting that is linear in k, or one with a coefficient under 0.05 eV Å. The fit gives about 0.039, which is too small to be resolved here.", "Spins at the conduction edge: the band's two branches lie 13 meV apart. The edge lies 0.167 Å⁻¹ from X, where time reversal makes them meet, and 191 meV lower than the band there. That is more than the splitting, so the edge has been moved by something else, and no linear coefficient describes it. Close to X the band's branches part by 2αk, with α of 0.13 eV Å along [1 0 0], under 0.05 along [0 1 0], and next to nothing at right angles to both, which doesn't count as the edge's.", "The remaining notes are on the crystal's structure and ground state.", "In r²SCAN+rVV10, a gap as narrow as this crystal's is often half the real one, or less."]}, "run_times": {"this_property": ["r²SCAN single point, 2 runs (20 atoms): 18 s (3×3×3 k-mesh) and 43 s (5×5×5 k-mesh) on 4 vCPUs (AMD EPYC).", "r²SCAN single point with band energies, 2 runs (20 atoms, 48 k-points): 18 s (bands at 16 k-points) and 30 s (bands at 46 k-points) on 16 vCPUs (AMD EPYC).", "r²SCAN+SOC single point with band energies (20 atoms, 36 k-points, with a search for the band edges over many further k-points): 2.0 min on 16 vCPUs (AMD EPYC).", "Together these used 50 vCPU-minutes."]}}